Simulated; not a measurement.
{"formula": "EuSe", "space_group": "Fm-3m", "property": "a calculation that gave no result", "of": "the optical frequencies, with the atoms that move in each", "method": {"name": "lattice dynamics at Γ, starting from the crystal as relaxed in r²SCAN0", "program": "our DFT code", "in_general": "The harmonic frequencies at the zone centre of the primitive cell are calculated in the ground state's own method and magnetic order, for a metal or an insulator. They leave out the longitudinal shift, anharmonicity and the rest of the zone, so they can't show that a crystal is stable. Against 15 or more crystals' measurements, r²SCAN's and HSE06's highest frequency was typically 2 or 3% off, more if soft. Our DFT code gives the force constants, or VASP the forces on displaced atoms, from which our own scripts take them. The scripts impose the crystal's symmetry and the acoustic sum rule, and find the modes."}, "notes": ["Its times may leave out other runs that it had begun."], "structure": {"cell": {"a": 6.216}, "sites": [["Eu", "4a", 0, 0, 0], ["Se", "4b", 0.5, 0.5, 0.5]], "relaxed_in": "r²SCAN0", "starting_structure": "a measured one from the Crystallography Open Database"}, "notes_on_the_results": {"notes": ["The electrons, or their response, did not reach self-consistency."]}, "run_times": {"this_calculation": ["Our DFT code, r²SCAN0 finite-difference Γ-point phonons with their ground state, with its SCF unconverged, 2 runs (4 atoms, 108 k-points, spin-polarised): 31 to 48 s each on 32 vCPUs (Intel Xeon)."]}}